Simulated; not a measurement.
{"material": "amorphous La₁O₁.₂₉N₀.₁₄ on monolayer MoS₂", "family": "amorphous insulators on monolayer channels", "design": {"channel": "MoS2", "host": "La", "guest": null, "share": 0.2, "nitrogen": 0.1}, "what": "one periodic stack of partly crystallised La₁O₁.₂₉N₀.₁₄ and monolayer MoS₂, with two interfaces", "formula": "La40Mo12H8N6O55S24", "method": "A stack is periodic, with one perfect trigonal prismatic sheet of 12 formula units between the two faces of a film of the insulator. The film was melted and quenched alone by the learned potential PET-MAD, with every mass set to 25 u, and four hydrogens on each face, which extra anions balance (two H₂O in an oxide). Restraints kept it within 21 Å, the anions apart, and each hydrogen on an anion near its face. That potential, with D3's dispersion, laid the sheet on the film and set the stack's height. Then r²SCAN+rVV10 relaxed its atoms for up to about eight steps at Γ, and r²SCAN at one other k-point lined up the sheet and the film's middle by the potentials at their atoms. The insulator's edges are medians over 6 cells of the glass alone, which PET-MAD quenched and r²SCAN relaxed. They are from PBE0 with 1/ε∞ of exact exchange, in one snapshot of PET-MAD's zero-point and 300 K vibrations. The sheet is cut from the 2H crystal, as r²SCAN+rVV10 relaxes that. Its edges are the free sheet's in HSE06, each moved as spin–orbit coupling moves r²SCAN's. The code is our DFT code, but for the crystal, the spin–orbit shifts and the glass's ε∞, which are VASP's.", "check_against_measurements": {"summary": "This method failed its check, against 20 barriers for holes by photoemission on MoS₂ and WS₂ of one or more layers. A change of insulator was 1.31 eV off (root mean square), where 0.5 was allowed and predicting no change gives 1.28. The values were 1.0 eV off, and the worst, one each of TiO₂ and ZnO, 2.5 eV. Three changes of channel on silica were 0.95 eV off, against 0.57. Six conduction edges by internal photoemission were from 0.4 eV too low to 1.4 eV too high. These figures are from before hydrogen was tethered to the anions in the melt. The channel's gap, which the barrier for electrons subtracts, is unchecked, as are the density, the permittivity and the bonds.", "properties": {}}, "caveats": ["The barriers rest on the dipoles of the film's faces, which the potential and the assumed amount of hydrogen set, and the standard errors leave that out. The potential feels no long-range field, and nothing keeps a film unpolarised. So a stack's barriers are for the film's middle, between faces whose own can differ by 2 eV. An insulator that is grown on a sheet may meet it quite differently, and its screening of the sheet's gap isn't included.", "A stack has a gap if r²SCAN gives it over 0.3 eV at its one k-point. The others are averaged in, and the mean is unsound if they are the majority.", "By our own rule, a cell is partly crystallised if its cations' strongest Bragg peak is over half a perfect crystal's. Glassy ones have 0.15 to 0.4 of it, and some lie between.", "The hybrid's gaps of these glasses can miss those of real films by about 2 eV either way. Silica's is 9.9 eV against a measured 8.9 (Afanas'ev and Stesmans, 2000).", "The quick quench leaves defects in some films, such as molecules of water, or silicon with under four anions."], "this_stack": {"electron_barrier_ev": null, "hole_barrier_ev": null, "r2scan_gap_at_one_k_point_ev": 0.031}, "mean_of_all_stacks": {"electron_barrier_ev": null, "hole_barrier_ev": null, "percent_with_a_gap": 0.0}, "partly_crystallised": true, "strongest_bragg_peak_of_the_cations": 0.605, "closest_pair_across_without_hydrogen": {"atoms": "S–O", "angstrom": 2.97}, "hydrogens_on_no_anion": 0, "oxygens_with_two_or_more_hydrogens": 1, "quench_ps": 15.3, "structure_from_learned_potential": {"lattice_angstrom": [[11.0, 0.0, 0.0], [-5.5, 9.526, 0.0], [0.0, 0.0, 25.224]], "sites_fractional": [["Mo", 0.1371, 0.6639, 0.0598], ["S", 0.8095, 0.3331, 0.9965], ["S", 0.8055, 0.3331, 0.1187], ["Mo", 0.3085, 0.0046, 0.0596], ["S", 0.9755, 0.6672, 0.9967], ["S", 0.9718, 0.6651, 0.1212], ["Mo", 0.1414, 0.1672, 0.0608], ["S", 0.8095, 0.8358, 0.9968], ["S", 0.808, 0.8358, 0.1196], ["Mo", 0.3082, 0.4997, 0.0604], ["S", 0.9776, 0.1689, 0.9982], ["S", 0.9728, 0.1675, 0.1215], ["Mo", 0.476, 0.8346, 0.059], ["S", 0.142, 0.4997, 0.9983], ["S", 0.1407, 0.4998, 0.1219], ["Mo", 0.4754, 0.3328, 0.0593], ["S", 0.141, 0.0008, 0.9985], ["S", 0.1395, 0.999, 0.1218], ["Mo", 0.6422, 0.6682, 0.0579], ["S", 0.3084, 0.3328, 0.9996], ["S", 0.31, 0.3338, 0.1222], ["Mo", 0.8077, 0.002, 0.0587], ["S", 0.4729, 0.6662, 0.997], ["S", 0.4776, 0.6681, 0.1206], ["Mo", 0.6406, 0.1664, 0.0581], ["S", 0.3044, 0.8327, 0.0002], ["S", 0.3058, 0.8363, 0.1188], ["Mo", 0.8088, 0.5005, 0.0578], ["S", 0.4743, 0.1671, 0.9969], ["S", 0.4773, 0.169, 0.1212], ["Mo", 0.9741, 0.8323, 0.059], ["S", 0.6408, 0.4999, 0.9964], ["S", 0.6427, 0.5018, 0.119], ["Mo", 0.9747, 0.3338, 0.0595], ["S", 0.6409, 0.9998, 0.9965], ["S", 0.6415, 0.0018, 0.1207], ["La", 0.6895, 0.3198, 0.7542], ["La", 0.5794, 0.9576, 0.6207], ["O", 0.3976, 0.8962, 0.8877], ["O", 0.4435, 0.457, 0.6958], ["O", 0.7714, 0.6917, 0.2323], ["O", 0.9819, 0.6315, 0.5341], ["O", 0.7256, 0.8042, 0.3284], ["O", 0.7861, 0.1984, 0.362], ["O", 0.7585, 0.443, 0.4225], ["O", 0.5352, 0.7141, 0.4182], ["O", 0.9657, 0.6398, 0.7878], ["O", 0.5049, 0.2367, 0.4751], ["O", 0.9308, 0.7802, 0.8781], ["O", 0.5429, 0.7026, 0.6035], ["O", 0.0372, 0.2199, 0.7975], ["La", 0.1198, 0.5386, 0.5061], ["N", 0.3208, 0.2861, 0.5809], ["La", 0.5494, 0.256, 0.3815], ["La", 0.2859, 0.3012, 0.7594], ["La", 0.1345, 0.5637, 0.254], ["La", 0.9592, 0.8474, 0.2978], ["O", 0.3238, 0.5308, 0.7776], ["O", 0.1306, 0.5007, 0.6019], ["La", 0.1006, 0.0891, 0.6155], ["La", 0.3701, 0.9741, 0.7355], ["O", 0.4531, 0.2182, 0.7324], ["La", 0.5108, 0.6951, 0.5097], ["O", 0.6254, 0.9836, 0.2786], ["O", 0.1209, 0.4021, 0.3132], ["O", 0.1355, 0.2517, 0.6881], ["La", 0.8066, 0.5462, 0.8596], ["O", 0.2987, 0.4725, 0.4792], ["O", 0.9124, 0.3619, 0.7195], ["La", 0.3008, 0.5343, 0.3823], ["O", 0.6972, 0.4339, 0.6047], ["O", 0.7591, 0.6515, 0.6988], ["O", 0.8543, 0.9208, 0.7494], ["O", 0.6323, 0.4976, 0.8043], ["La", 0.9948, 0.3209, 0.872], ["O", 0.594, 0.7993, 0.8303], ["O", 0.2894, 0.7804, 0.7906], ["O", 0.0529, 0.094, 0.5152], ["La", 0.6152, 0.9227, 0.3706], ["La", 0.8983, 0.4095, 0.6278], ["O", 0.6603, 0.1834, 0.6587], ["La", 0.1174, 0.5661, 0.7512], ["La", 0.9184, 0.4596, 0.3599], ["La", 0.8953, 0.1417, 0.7173], ["O", 0.3206, 0.756, 0.529], ["N", 0.1286, 0.5869, 0.4114], ["O", 0.8764, 0.3311, 0.5321], ["N", 0.9751, 0.8473, 0.5992], ["O", 0.2599, 0.3981, 0.8839], ["O", 0.4828, 0.2104, 0.2839], ["La", 0.7401, 0.6693, 0.6098], ["O", 0.0659, 0.6822, 0.3049], ["La", 0.9768, 0.8319, 0.5029], ["O", 0.2117, 0.9473, 0.4692], ["La", 0.4065, 0.9704, 0.2787], ["La", 0.3626, 0.6488, 0.855], ["La", 0.6524, 0.4273, 0.2466], ["N", 0.0219, 0.0827, 0.2665], ["O", 0.3817, 0.8316, 0.6684], ["O", 0.8439, 0.0821, 0.8831], ["O", 0.7109, 0.4847, 0.3285], ["O", 0.3991, 0.7332, 0.3243], ["O", 0.9502, 0.7896, 0.3934], ["O", 0.1104, 0.5651, 0.8593], ["La", 0.633, 0.0267, 0.8508], ["O", 0.4315, 0.0335, 0.5827], ["La", 0.8614, 0.1743, 0.2796], ["O", 0.3645, 0.7577, 0.2225], ["La", 0.9897, 0.8086, 0.7181], ["La", 0.4789, 0.2377, 0.6347], ["La", 0.9395, 0.9717, 0.8365], ["O", 0.4558, 0.476, 0.2638], ["O", 0.1478, 0.9543, 0.7887], ["La", 0.5983, 0.6543, 0.7531], ["O", 0.7828, 0.3163, 0.8421], ["La", 0.3213, 0.4751, 0.6281], ["N", 0.8742, 0.3926, 0.2494], ["La", 0.1505, 0.8107, 0.854], ["La", 0.291, 0.2523, 0.4879], ["O", 0.629, 0.956, 0.5175], ["La", 0.2737, 0.2412, 0.2964], ["La", 0.1926, 0.7918, 0.609], ["O", 0.867, 0.0974, 0.6176], ["O", 0.4494, 0.9991, 0.3796], ["O", 0.622, 0.0837, 0.7664], ["O", 0.0494, 0.6463, 0.6763], ["La", 0.8616, 0.1222, 0.527], ["La", 0.1839, 0.8231, 0.3877], ["O", 0.2106, 0.9837, 0.3125], ["O", 0.2205, 0.9861, 0.6674], ["N", 0.7168, 0.6544, 0.4991], ["La", 0.7104, 0.6408, 0.3993], ["La", 0.7322, 0.4376, 0.5106], ["O", 0.1836, 0.1362, 0.8829], ["O", 0.3588, 0.3092, 0.3817], ["La", 0.4305, 0.9926, 0.4955], ["La", 0.5543, 0.7161, 0.2586], ["H", 0.0321, 0.0745, 0.2263], ["H", 0.3729, 0.7751, 0.1848], ["H", 0.8001, 0.7144, 0.1957], ["H", 0.8695, 0.3774, 0.2091], ["H", 0.2181, 0.2411, 0.8824], ["H", 0.2942, 0.404, 0.9197], ["H", 0.4018, 0.912, 0.9255], ["H", 0.1934, 0.1161, 0.9196]]}, "structure_after_r2scan": {"lattice_angstrom": [[11.0, 0.0, 0.0], [-5.5, 9.526, 0.0], [0.0, 0.0, 25.224]], "sites_fractional": [["Mo", 0.0636, 0.6372, 0.0621], ["S", 0.7355, 0.3092, 0.0013], ["S", 0.7313, 0.3096, 0.1247], ["Mo", 0.2364, 0.9806, 0.0631], ["S", 0.8987, 0.6411, 0.0004], ["S", 0.8996, 0.6408, 0.1239], ["Mo", 0.0668, 0.143, 0.0653], ["S", 0.7357, 0.8124, 0.9993], ["S", 0.7309, 0.8089, 0.1239], ["Mo", 0.2304, 0.4743, 0.0622], ["S", 0.9043, 0.1465, 0.0033], ["S", 0.8994, 0.1432, 0.1266], ["Mo", 0.3998, 0.81, 0.0615], ["S", 0.0648, 0.4727, 0.0004], ["S", 0.0701, 0.4782, 0.1254], ["Mo", 0.4004, 0.3065, 0.0632], ["S", 0.0654, 0.9767, 0.003], ["S", 0.0648, 0.9718, 0.1249], ["Mo", 0.5715, 0.646, 0.0607], ["S", 0.2318, 0.3062, 0.0026], ["S", 0.2357, 0.3112, 0.1255], ["Mo", 0.7368, 0.9755, 0.0629], ["S", 0.3992, 0.6418, 0.9997], ["S", 0.4022, 0.6412, 0.1214], ["Mo", 0.5642, 0.1452, 0.0627], ["S", 0.2287, 0.8092, 0.0015], ["S", 0.2306, 0.8081, 0.1228], ["Mo", 0.7332, 0.4757, 0.0622], ["S", 0.4, 0.1433, 0.0004], ["S", 0.4002, 0.1429, 0.1259], ["Mo", 0.8954, 0.8069, 0.0624], ["S", 0.5657, 0.474, 0.0002], ["S", 0.5671, 0.4779, 0.1234], ["Mo", 0.9031, 0.3125, 0.0645], ["S", 0.5719, 0.9806, 0.002], ["S", 0.5685, 0.9785, 0.1229], ["La", 0.7132, 0.3215, 0.7574], ["La", 0.6099, 0.9644, 0.6208], ["O", 0.4065, 0.8739, 0.8968], ["O", 0.4751, 0.4592, 0.6904], ["O", 0.7893, 0.709, 0.2339], ["O", 0.9928, 0.6561, 0.5563], ["O", 0.7649, 0.8339, 0.331], ["O", 0.8413, 0.202, 0.3651], ["O", 0.7702, 0.435, 0.4207], ["O", 0.5509, 0.7117, 0.4096], ["O", 0.0171, 0.6846, 0.788], ["O", 0.5157, 0.2511, 0.4745], ["O", 0.9654, 0.7922, 0.8817], ["O", 0.5719, 0.7059, 0.5972], ["O", 0.0462, 0.2032, 0.7939], ["La", 0.1494, 0.5543, 0.5049], ["N", 0.3267, 0.2825, 0.5799], ["La", 0.5566, 0.2692, 0.3788], ["La", 0.2958, 0.2855, 0.7574], ["La", 0.1739, 0.5891, 0.257], ["La", 0.9892, 0.8621, 0.2978], ["O", 0.347, 0.5325, 0.7731], ["O", 0.1648, 0.5256, 0.602], ["La", 0.1244, 0.094, 0.609], ["La", 0.4101, 0.985, 0.7342], ["O", 0.4779, 0.2291, 0.7341], ["La", 0.5398, 0.7092, 0.5021], ["O", 0.6516, 0.9962, 0.2849], ["O", 0.1492, 0.4023, 0.3084], ["O", 0.1492, 0.2418, 0.6847], ["La", 0.8715, 0.558, 0.8603], ["O", 0.3167, 0.4858, 0.4808], ["O", 0.9412, 0.3774, 0.7176], ["La", 0.3213, 0.5382, 0.379], ["O", 0.709, 0.4317, 0.6025], ["O", 0.7972, 0.651, 0.6931], ["O", 0.8614, 0.9127, 0.7431], ["O", 0.691, 0.5125, 0.8039], ["La", 0.0283, 0.3161, 0.8675], ["O", 0.6369, 0.8136, 0.8352], ["O", 0.3277, 0.7961, 0.7944], ["O", 0.0626, 0.0937, 0.5076], ["La", 0.6674, 0.9617, 0.3795], ["La", 0.9379, 0.4564, 0.6284], ["O", 0.6626, 0.1588, 0.6706], ["La", 0.15, 0.5826, 0.7524], ["La", 0.9371, 0.4631, 0.3591], ["La", 0.9165, 0.1475, 0.715], ["O", 0.3537, 0.7729, 0.5253], ["N", 0.143, 0.5876, 0.4128], ["O", 0.9083, 0.3569, 0.5324], ["N", 0.0174, 0.8495, 0.5898], ["O", 0.2914, 0.3863, 0.8755], ["O", 0.5035, 0.2345, 0.2794], ["La", 0.7636, 0.6702, 0.6057], ["O", 0.0805, 0.6927, 0.3039], ["La", 0.002, 0.8491, 0.4901], ["O", 0.2348, 0.9528, 0.4648], ["La", 0.4409, 0.995, 0.2776], ["La", 0.3907, 0.6547, 0.851], ["La", 0.6846, 0.4463, 0.2445], ["N", 0.0514, 0.0928, 0.2591], ["O", 0.415, 0.8331, 0.6677], ["O", 0.8601, 0.0823, 0.8882], ["O", 0.7329, 0.4933, 0.3271], ["O", 0.3705, 0.7312, 0.3208], ["O", 0.9761, 0.7944, 0.3935], ["O", 0.1245, 0.5565, 0.8542], ["La", 0.6467, 0.0404, 0.8627], ["O", 0.4785, 0.0493, 0.5796], ["La", 0.8992, 0.1862, 0.279], ["O", 0.3961, 0.7916, 0.2201], ["La", 0.0254, 0.8305, 0.7172], ["La", 0.4975, 0.2403, 0.6361], ["La", 0.9003, 0.9373, 0.8377], ["O", 0.4744, 0.507, 0.2729], ["O", 0.204, 0.9926, 0.7807], ["La", 0.6312, 0.6424, 0.7501], ["O", 0.8136, 0.3173, 0.8463], ["La", 0.3502, 0.489, 0.6271], ["N", 0.8941, 0.4015, 0.2521], ["La", 0.1931, 0.8598, 0.8505], ["La", 0.3045, 0.2611, 0.483], ["O", 0.6643, 0.9729, 0.4867], ["La", 0.2927, 0.2597, 0.2928], ["La", 0.235, 0.8116, 0.6075], ["O", 0.8787, 0.0843, 0.6096], ["O", 0.4871, 0.0214, 0.3814], ["O", 0.6272, 0.0876, 0.7799], ["O", 0.0908, 0.674, 0.6778], ["La", 0.882, 0.1394, 0.5215], ["La", 0.2193, 0.8248, 0.3815], ["O", 0.2409, 0.9986, 0.3142], ["O", 0.2585, 0.0091, 0.6595], ["N", 0.7415, 0.6625, 0.4934], ["La", 0.7302, 0.6484, 0.3934], ["La", 0.741, 0.4379, 0.5079], ["O", 0.1711, 0.0955, 0.8853], ["O", 0.3716, 0.3236, 0.383], ["La", 0.4573, 0.0085, 0.4905], ["La", 0.5819, 0.7424, 0.2647], ["H", 0.0654, 0.0871, 0.219], ["H", 0.4094, 0.8127, 0.1828], ["H", 0.8183, 0.7365, 0.1978], ["H", 0.8955, 0.3865, 0.2117], ["H", 0.2244, 0.1982, 0.88], ["H", 0.3367, 0.39, 0.9087], ["H", 0.402, 0.8666, 0.9349], ["H", 0.1463, 0.0819, 0.9227]]}, "definitions": "The barrier for holes is the channel's valence edge less the insulator's, and that for electrons is the insulator's conduction edge less the channel's. By our own rule, the glass's valence edge passes over one filled level for every 20 anions, which in oxides usually puts it 0.2 to 0.7 eV under the highest, and with nitrogen can put it further. Its conduction edge passes over up to as many empty levels that are spread over fewer than ten atoms.", "notes_on_the_results": {"why_null": "Most of this design's stacks have no gap, so charge can cross their interfaces and pin the line-up. The mean barriers are left null, as are those of each stack with no gap."}, "run_times": ["r²SCAN and HSE06 on the channel in our DFT code, 2 runs (3 to 12 atoms): 8 to 30 s each on 16 vCPUs (AMD EPYC, Intel Xeon).", "melt, quench and vibrations of the glass with PET-MAD, 6 runs (90 atoms): 1,530 to 3,086 s each on 4 vCPUs (AMD EPYC).", "r²SCAN relaxation of the glass in our DFT code, 6 runs (90 atoms): 169 to 448 s each on 16 vCPUs (AMD EPYC, Intel Xeon).", "levels of the glass in our DFT code, once with HSE06 and twice with dielectric-dependent PBE0, 6 runs (90 atoms): 265 to 980 s each on 16 vCPUs (AMD EPYC, Intel Xeon).", "melt and quench of the film with PET-MAD, 16 runs (109 atoms): 1,573 to 3,059 s each on 4 vCPUs (AMD EPYC).", "relaxation of the sheet on the film with PET-MAD and D3, 16 runs (145 atoms): 234 to 602 s each on 4 vCPUs (AMD EPYC).", "r²SCAN+rVV10 relaxation of the stack in our DFT code, 16 runs (145 atoms): 86 to 331 s each on 16 vCPUs (AMD EPYC, Intel Xeon)."]}